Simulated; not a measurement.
{"formula": "Y11Cu4Al9", "space_group": "Cmmm", "property": "relaxed structure and formation energy", "method": {"name": "r²SCAN", "program": "dft", "known_error": "On alloys and other crystals with few anions or none in our tests, it missed measured formation enthalpies by 0.05 eV per atom and volumes by 1.5% on average. Its competing phases and elements may have used any of our builds. Put on one zero, their energies agreed within 0.13 meV per atom in nine of ten, but about one magnetic run in fifty ended in another state."}, "notes": ["A learned potential took the relaxation's first steps, and DFT finished it. No distortion of lower symmetry was looked for, except any that an order of spins or orbitals brings, so the crystal may be unstable against one.", "The hull is built from a list of measured and predicted phases of these elements, in the same method. Most of those were relaxed by a learned potential and then loosely by DFT, which in a few left the potential's cell as it was.", "In our tests the cohesive energies of 22 transition metals missed by 0.4 eV per atom on average, and a compound carries its elements' errors in proportion.", "The states at the Fermi level are averaged over about 0.1 eV.", "A label such as Y1 counts that element's sites, in the structure's order.", "The formation energy is relative to hcp Y (ferromagnetic in r²SCAN, unlike the real metal; the moments lower that metal by about 40 meV per Y atom), fcc Cu and fcc Al.", "Our list of phases has no other structure of this formula, so none was compared."], "values": {"formation_energy_eV_per_atom": -0.42, "energy_above_hull_meV_per_atom": 28, "cohesive_energy_eV_per_atom": 4.3, "band_gap_eV": 0.0, "states_at_fermi_level_per_eV_per_atom": 0.62, "unenhanced_sommerfeld_coefficient_mJ_per_K2_per_mol_of_atoms": 1.47, "density_g_per_cm3": 4.63, "volume_Å3_per_atom": 22.04, "magnetic_order": "none", "dimensions_of_bonding": 3, "is_polar": false, "nearest_neighbours_Å": {"Y–Cu": 2.8, "Al–Al": 2.84, "Cu–Al": 2.85, "Y–Al": 3.1}, "neighbours": {"Y1": "8 Al at 3.11 Å and 4 Y (2 at 3.44 and 2 at 3.59 Å) [cuboctahedron]", "Y2 and Y4": "4 Cu at 2.85 to 2.86 Å, 6 Al at 3.17 to 3.24 Å and 2 Y at 3.59 Å", "Y3": "8 Al (4 at 3.16 and 4 at 3.40 Å) and 5 Y (2 at 3.34, 1 at 3.44 and 2 at 3.59 Å)", "Y5": "2 Cu at 2.80 Å (80° apart), 6 Al (2 at 3.10, 2 at 3.14 and 2 at 3.28 Å) and 4 Y (1 at 3.23, 1 at 3.34 and 2 at 3.59 Å)", "Cu": "6 Y (2 at 2.80, 2 at 2.85 and 2 at 2.86 Å) and 3 Al (2 at 2.85 and 1 at 3.03 Å)", "Al1": "4 Cu at 3.03 Å and 8 Y at 3.24 Å", "Al2 and Al3": "1 Al at 2.84 to 2.90 Å, 1 Cu at 2.85 Å and 8 Y at 3.10 to 3.40 Å"}, "shortest_distances_of_other_pairs_Å": {"Cu–Cu": 3.59}, "lowest_mixture_of_other_formulas": [{"formula": "YCuAl", "space_group": "P-62m", "share_of_atoms": 0.5, "formation_energy_eV_per_atom": -0.483, "structure_is_from": "the Materials Project"}, {"formula": "Y3Al2", "space_group": "I4/mcm", "share_of_atoms": 0.417, "formation_energy_eV_per_atom": -0.4, "structure_is_by_analogy": true}, {"formula": "YAl", "space_group": "Pbcm", "share_of_atoms": 0.083, "formation_energy_eV_per_atom": -0.479, "structure_is_by_analogy": true}], "energy_above_that_mixture_meV_per_atom": 28}, "structure": {"cell": {"a": 14, "b": 21.038, "c": 3.591}, "sites": [["Y", "2a", 0, 0, 0], ["Y", "4g", 0.3071, 0, 0], ["Y", "4i", 0, 0.1633, 0], ["Y", "4i", 0, 0.3718, 0], ["Y", "8p", 0.2379, 0.1736, 0], ["Cu", "8q", 0.1534, 0.3984, 0.5], ["Al", "2c", 0.5, 0, 0.5], ["Al", "8q", 0.1014, 0.2672, 0.5], ["Al", "8q", 0.1492, 0.069, 0.5]], "relaxed_in": "r²SCAN", "before_relaxation": {"source": "a calculated one from the Alexandria database", "space_group": "Cmmm", "cell": {"a": 14.037, "b": 21.1, "c": 3.604}, "sites": [["Y", "2a", 0, 0, 0], ["Y", "4g", 0.3059, 0, 0], ["Y", "4i", 0, 0.1631, 0], ["Y", "4i", 0, 0.371, 0], ["Y", "8p", 0.2377, 0.1735, 0], ["Cu", "8q", 0.153, 0.3987, 0.5], ["Al", "2c", 0.5, 0, 0.5], ["Al", "8q", 0.1018, 0.2664, 0.5], ["Al", "8q", 0.1479, 0.0695, 0.5]]}}, "notes_on_the_results": {"notes": ["The relaxed crystal is itself among the listed phases, one from Alexandria.", "No lower state came from starting with parallel or opposed spins."]}, "run_times": {"relaxation_and_ground_state": ["The learned potential PET-MAD, first guess at the structure, which DFT may not use (24 atoms): 11 s on 4 vCPUs (AMD EPYC).", "r²SCAN single point, 2 runs (24 atoms): 17 s (64 k-points, light settings) and 74 s (20 k-points, spin-polarised) on 4 vCPUs (AMD EPYC).", "r²SCAN single point, 10 runs: from 9 s (24 atoms, 64 k-points, spin-polarised, light settings) to 32 s (48 atoms, 40 k-points, spin-polarised, light settings) on 16 vCPUs (AMD EPYC), summing to 3.2 min.", "r²SCAN relaxation (24 atoms, 90 k-points, 5 steps): 28 s on 16 vCPUs (AMD EPYC).", "r²SCAN single point with band energies (24 atoms, 108 k-points, bands at 104 k-points): 24 s on 16 vCPUs (AMD EPYC).", "Together these used 72 vCPU-minutes."]}}